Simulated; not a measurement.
{"formula": "C12H8Br2O2S", "space_group": "C2/c", "property": "Bader charges", "method": {"name": "r²SCAN+rVV10, with Bader's analysis of the density", "program": "our DFT code", "known_error": "In our tests on over 100 crystals, our DFT code's and VASP's mean charges of an element differed by 0.01 e in the median, and by about 0.3 e at most, in perchlorates, where our DFT code's match a calculation with all the electrons."}, "notes": ["Sites are numbered by element in the order of the structure's list, and are given only where an element's atoms differ by 0.05 e or more.", "A Bader charge is not an oxidation state: in a salt it's usually smaller, and in an alloy it also counts how the atoms share the space.", "Our own script averages the atoms' charges, and gives any maximum of the density on a bond between two like atoms of a non-metal or metalloid to those atoms.", "The remaining notes are on the crystal's structure and ground state.", "In a crystal of molecules, the gap in r²SCAN+rVV10 was typically 35 to 45% narrower than by G₀W₀ in our tests."], "structure": {"cell": {"a": 23.54, "b": 4.886, "c": 11.973, "beta": 117.96}, "sites": [["C", "8f", 0.0544, 0.2185, 0.4529], ["C", "8f", 0.0612, 0.0988, 0.3545], ["C", "8f", 0.1013, 0.3956, 0.5349], ["C", "8f", 0.1142, 0.1542, 0.3359], ["C", "8f", 0.1536, 0.4523, 0.515], ["C", "8f", 0.1611, 0.3341, 0.4171], ["H", "8f", 0.0126, 0.1784, 0.4658], ["H", "8f", 0.0966, 0.4877, 0.6123], ["H", "8f", 0.119, 0.0558, 0.2597], ["H", "8f", 0.2027, 0.3797, 0.4045], ["O", "8f", 0.0257, 0.2699, 0.6792], ["S", "4e", 0, 0.8774, 0.25], ["Br", "8f", 0.2159, 0.2983, 0.1279]], "relaxed_in": "r²SCAN+rVV10", "starting_structure": "a measured one from the Crystallography Open Database"}, "values": {"mean_charges_e": {"C": -0.04, "H": 0.1, "O": -1.38, "S": 2.66, "Br": -0.08}, "charges_of_unlike_sites_e": {"C1": 0.01, "C2": -0.2, "C3": 0.03, "C4": 0.0, "C5": -0.12, "C6": 0.03}, "mean_basin_volumes_Å3": {"C": 11.2, "H": 6.6, "O": 17.4, "S": 6.9, "Br": 36.5}}, "ground_state": {"method": "r²SCAN+rVV10", "program": "our DFT code", "energy_above_hull_meV_per_atom": 268, "magnetic_order": "none"}, "notes_on_the_results": {"notes": ["The remaining notes are on the crystal's structure and ground state.", "Its volume ends 7% smaller than in the measured structure from which it began. The calculation leaves out thermal and zero-point expansion."]}, "run_times": {"this_property": ["Our DFT code, r²SCAN+rVV10 single point with Bader charges (50 atoms, 64 k-points): 24 s on 16 vCPUs (AMD EPYC)."]}}